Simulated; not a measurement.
{"formula": "Re2P", "space_group": "Pnma", "property": "the elastic constants, and the bulk, shear and Young's moduli", "method": {"name": "small strains, starting from the crystal as relaxed in BLYP", "program": "our DFT code", "run_in": "BLYP", "as_run": ["Our DFT code strained the relaxed crystal, in BLYP."], "in_general": "The cell is strained slightly along each independent direction, its atoms are relaxed, and the elastic constants are read from the stresses, in the ground state's own method and magnetic order. The moduli are Hill's means for a dense polycrystal at 0 K. They say how a perfect crystal gives at first, and nothing of when it yields or breaks. Our DFT code, VASP or ABINIT gives the forces and stresses, and our own scripts fit the constants to them. Outside our DFT code they also relax the atoms, and they correct VASP's stress for its cutoff."}, "notes": ["Our DFT code strained the relaxed crystal, in BLYP."], "values": {"bulk_modulus_in_GPa": 249, "shear_modulus_in_GPa": 152, "Young's_modulus_in_GPa": 378}, "structure": {"cell": {"a": 5.615, "b": 3.019, "c": 10.315}, "sites": [["Re", "4c", 0.1492, 0.25, 0.2112], ["Re", "4c", 0.1728, 0.25, 0.9351], ["P", "4c", 0.0974, 0.25, 0.6036]], "relaxed_in": "BLYP", "starting_structure": "a measured one from the Crystallography Open Database"}, "notes_on_the_results": {"notes": ["Elastic constants in GPa (atoms relaxed under strains of about 2%, x along a and y in the plane of a and b): C₁₁ = 535, C₁₂ = 176, C₁₃ = 154, C₂₂ = 413, C₂₃ = 127, C₃₃ = 408, C₄₄ = 161, C₅₅ = 150, C₆₆ = 150.", "A polycrystal, by Hill's mean: bulk modulus 249 GPa, shear modulus 152 GPa, Young's modulus 378 GPa, Poisson's ratio 0.25."]}, "run_times": {"this_calculation": ["Our DFT code, BLYP relaxation in a fixed cell for the elastic constants, 6 runs (12 atoms, 1,848 k-points): from 63 s to 3.0 min (both of those: 6 steps) on 16 vCPUs, summing to 10 min."]}}